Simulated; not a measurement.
{"formula": "ZrIrZn11", "space_group": "C2/m", "property": "plasma frequency and Fermi velocity", "method": {"name": "r²SCAN", "program": "The DFT code and BoltzTraP2 26.3.1", "known_error": "In our tests on 28 metals, its plasma frequencies missed the measured ones by 13% in the median and were mostly too high, most of all in the magnets Fe and FeSn, at 1.7 and 2.6 times the measured."}, "notes": ["BoltzTraP2 interpolated the bands from 7251 irreducible k-points. The sums over the Fermi surface are at 300 K, without spin–orbit coupling. The plasma frequency is Drude's, unscreened. All electrons are taken to have one mean free path λ, which isn't calculated. Correlations that make electrons heavier are left out."], "values": {"plasma_frequency_eV": 4.03, "rms_fermi_velocity_1e5_m_per_s": 5.54, "resistivity_times_mean_free_path_1e-16_ohm_m2": 17.9, "lowest_plasma_frequency_eV": 3.72, "highest_plasma_frequency_eV": 4.21, "resistivity_times_mean_free_path_along_best_axis_1e-16_ohm_m2": 16.1, "resistivity_times_mean_free_path_along_worst_axis_1e-16_ohm_m2": 20.4}, "structure": {"cell": {"a": 5.067, "b": 12.367, "c": 6.551, "beta": 111.43}, "sites": [["Zr", "2a", 0, 0, 0], ["Ir", "2c", 0, 0, 0.5], ["Zn", "2d", 0, 0.5, 0.5], ["Zn", "4e", 0.25, 0.25, 0], ["Zn", "8j", 0.102, 0.3939, 0.2095], ["Zn", "8j", 0.1589, 0.1744, 0.3515]], "relaxed_in": "r²SCAN", "starting_structure": "a calculated one from the Alexandria database"}, "ground_state": {"method": "r²SCAN", "program": "dft", "energy_above_hull_meV_per_atom": 58, "magnetic_order": "none"}, "notes_on_the_results": {"notes": ["The plasma frequency is 4.21 eV at 12° from [101], 4.15 at 4° from [10−1] and 3.72 along b, with a root mean square of 4.03. On their own k-mesh, these sums have 0.30 states per eV and atom at the Fermi level.", "The resistivity times λ is 16.1 × 10⁻¹⁶ Ω m² at 17° from the normal to the bc plane, 17.9 at 17° from c and 20.4 along b, with a harmonic mean of 17.9."]}, "run_times": {"this_property": ["r²SCAN single point with band energies, 13 runs (13 atoms, 240 k-points): from 10 s (bands at 124 k-points) to 2.8 min (bands at 1,813 k-points) on 16 vCPUs, summing to 9.0 min.", "BoltzTraP2, band interpolation and Boltzmann transport, 4 runs (13 atoms, 7 bands): from 5 s (124 irreducible k-points) to 36 s (2,390 irreducible k-points) on 4 vCPUs (AMD EPYC), summing to 57 s.", "BoltzTraP2, band interpolation and Boltzmann transport (13 atoms, 7 bands, 7,251 irreducible k-points): 2.1 min on 32 vCPUs (Intel Xeon).", "Together these used 3.6 vCPU-hours."]}}